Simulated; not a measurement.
{"formula": "GdNi5", "space_group": "P6/mmm", "property": "electric field gradients and quadrupole couplings", "method": {"name": "r²SCAN", "program": "our DFT code", "known_error": "In our tests on 74 crystals, none a known magnet or with a U, 83 quadrupole couplings lay typically 10% from the measured ones, but small ones can be far off, and in four salts with nearly degenerate d orbitals Fe's Mössbauer splittings were mostly 1.6 to 3 times too large."}, "notes": ["The gradients are for atoms at rest. Vzz is the tensor's principal value of largest size. A coupling is the size of eQVzz/h, for the isotope's tabulated quadrupole moment Q (Stone, IAEA, INDC(NDS)-0833, 2021). A site's number counts its element's sites in the structure's order.", "Spin–orbit coupling is left out, which can move the gradients at and beside Gd. In our tests it moved some heavy elements' by next to nothing, and Bi's in Bi₂Se₃ by over half.", "The gradient at Gd is less sure than the known error says: in our tests on three metals, Gd's was 0.4 to 1.6 times the measured one.", "The gradients are those of the magnetic state, whose order, uneven filling of the orbitals or slight distortion can give a site a gradient or an asymmetry that the structure's symmetry forbids. Where it makes a site's atoms differ, the largest is given. An NQR line leaves out the hyperfine field of that order, which would split it.", "The remaining notes are on the crystal's structure and ground state.", "r²SCAN can give a metal moments that are too large, or that the real one lacks, and can choose the wrong order."], "caution": "Some of these results are doubtful; see the notes after them.", "values": {"sites": {"Gd": {"Vzz_1e21_V_per_m2": 12.1, "asymmetry": 0.0, "Vzz_axis": "along c", "isotope": "155Gd", "quadrupole_coupling_size_MHz": 370, "highest_NQR_line_MHz": 185}, "Ni1": {"Vzz_1e21_V_per_m2": 0.3, "asymmetry": 0.0, "isotope": "61Ni", "quadrupole_coupling_size_MHz": 1.16, "highest_NQR_line_MHz": 0.578}, "Ni2": {"Vzz_1e21_V_per_m2": 1.87, "asymmetry": 0.9, "isotope": "61Ni", "quadrupole_coupling_size_MHz": 7.34, "highest_NQR_line_MHz": 4.14}}}, "structure": {"cell": {"a": 4.859, "c": 3.917}, "sites": [["Gd", "1a", 0, 0, 0], ["Ni", "2c", "1/3", "2/3", 0], ["Ni", "3g", 0.5, 0, 0.5]], "relaxed_in": "r²SCAN", "starting_structure": "a measured one from the Crystallography Open Database"}, "ground_state": {"method": "r²SCAN", "program": "our DFT code", "energy_above_hull_meV_per_atom": 0, "magnetic_order": "ferrimagnetic"}, "notes_on_the_results": {"notes": ["The gradient at Ni1 and Ni2 is less sure than the known error says. In our repeats of gradients over 0.3 × 10²¹ V/m² that passed our other checks, our DFT code's and VASP's sizes differed by over a quarter at 17 of 48 sites of Ni and 12 of 44 of Ir, against 4% of all others.", "At Ni1 and Ni2, a coarser mesh of k-points may change the gradient by up to a quarter, or by 0.04 × 10²¹ V/m² where it is small.", "Where the asymmetry is near 1, Vzz's sign and axis say little."]}, "run_times": {"this_property": ["Our DFT code, r²SCAN single point with electric field gradients (6 atoms, 6,069 k-points, spin-polarised): 45 s on 16 vCPUs (AMD EPYC).", "Our DFT code, r²SCAN single point with electric field gradients (6 atoms, 2,704 k-points, spin-polarised): 89 s on 4 vCPUs (AMD EPYC).", "Together these used 18 vCPU-minutes."]}}